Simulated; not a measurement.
{"formula": "LaCoRu", "space_group": "Imma", "property": "a calculation that gave no result", "of": {"calculation": "magnetocrystalline anisotropy", "settings": {"functional": "r2SCAN", "self-consistent": false}}, "method": {"name": "magnetocrystalline anisotropy, for the crystal as relaxed in r²SCAN", "program": "dft"}, "notes": ["The remaining notes are on the crystal's structure and ground state.", "r²SCAN puts the magnetic metals Cr, Fe and Co too low in energy beside many of their compounds, so one that has been made can seem unstable, most of all where that element is among its competing phases.", "r²SCAN can give a metal moments that are too large, or that the real one lacks, and can choose the wrong order."], "caution": "The crystal's structure or ground state is in some doubt; see the notes after the results.", "structure": {"cell": {"a": 5.518, "b": 5.816, "c": 6.825}, "sites": [["La", "4e", 0, 0.25, 0.6141], ["Co", "4a", 0, 0, 0], ["Ru", "4c", 0.25, 0.25, 0.25]], "relaxed_in": "r²SCAN", "starting_structure": "a calculated one from the Alexandria database"}, "ground_state": {"method": "r²SCAN", "program": "dft", "energy_above_hull_meV_per_atom": 74, "magnetic_order": "ferromagnetic"}, "notes_on_the_results": {"notes": ["The anisotropy is not settled, since the spins' response to spin–orbit coupling comes out unstable. An unstable response may be the method's fault, or the calculated collinear order may be no minimum.", "The remaining notes are on the crystal's structure and ground state.", "The crystal's relaxation moved far from the starting structure."]}, "run_times": {"this_calculation": ["r²SCAN single point with force-theorem magnetic anisotropy, stopped by an error, 3 runs (6 atoms, 7×7×7 k-mesh, spin-polarised): 31 to 55 s each on 16 vCPUs (AMD EPYC), summing to 2.0 min."]}}